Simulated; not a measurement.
{"formula": "MgB", "space_group": "R-3m", "property": "surface energy and work function", "of": {"face": "(1 0 -1 1)", "terminations": ["half a plane of Mg, with Mg at 0.50 Å beneath it as cut", "half a plane of Mg, with B at 0.64 Å beneath it as cut"]}, "method": {"name": "r²SCAN on a slab", "program": "dft", "known_error": "In our r²SCAN tests, work functions were 0.2 eV too low on average and up to 0.7 (37 faces of 16 crystals), and five elements' mean surface energies within 21% of measurement; compounds' are untested."}, "notes": ["The surface stress is rough: in our test on one face of a metal, it went from 0.8 to 1.9 N/m with the mesh and the thickness.", "Layers, chains or molecules can stay where the learned potential left them, with forces under the limit, so the outer atoms' moves are unsure.", "The cut leaves half of one plane on each side, and a face that ends in a whole plane can have very different values.", "The cut breaks 31.8 Mg–B (2.45 Å), 21.2 Mg–Mg (3.12 Å) and 5.3 B–B (1.80 Å) bonds per nm², for the two new faces together.", "The slab's two sides differ, so its energy and stress are their means, and any pair of numbers is in the order of the terminations.", "The slab is bare and stoichiometric. A learned potential (PET-OMat) chose its cut and starting positions, from which r²SCAN relaxed it, with its middle held. A reconstruction may have been missed, and no other thickness was tried."], "caution": "Some of these results are doubtful; see the notes after them.", "values": {"mean_surface_energy_J_per_m2": 1.6, "work_function_eV": [3.42, 3.41], "mean_tensile_surface_stress_averaged_over_directions_N_per_m": 0.7, "outer_atoms_move_out_from_slab_middle_A": [{"Mg": -0.02}, {"Mg": 0.82}]}, "structure": {"cell": {"a": 3.122, "c": 17.937}, "sites": [["Mg", "6c", 0, 0, 0.0925], ["B", "6c", 0, 0, 0.3331]], "relaxed_in": "r²SCAN", "starting_structure": "a calculated one from the Alexandria database", "slab": {"atoms": 48, "thickness_A": 16.0, "surface_cell": {"a": 3.12, "b": 12.09, "gamma": 90.0}}}, "ground_state": {"method": "r²SCAN", "program": "dft", "energy_above_hull_meV_per_atom": 11, "magnetic_order": "none"}, "notes_on_the_results": {"notes": ["Relaxing moves Mg atoms by up to 1.8 Å, so the values are of a face that has rearranged, and may no longer end as it was cut.", "Another cut of this face gives 1.52 J/m², as the mean of its two sides.", "Another cut of this face gives 1.57 J/m²."]}, "run_times": {"this_property": ["The learned potential PET-OMat, first guess at the structure, which DFT may not use (4 atoms): 9 s on 4 vCPUs (AMD EPYC).", "The learned potential PET-OMat, screening and relaxations of candidate slabs, 3 runs (at most 112 atoms): from 39 s (1 face) to 73 s (12 faces) on 16 vCPUs (AMD EPYC), summing to 2.6 min.", "r²SCAN relaxation in a fixed cell (12 atoms, 144 k-points, cell with vacuum, 4 steps): 8 s on 16 vCPUs (Intel Xeon).", "r²SCAN single point, 2 runs: 18 s (12 atoms, 324 k-points, cell with vacuum) and 33 s (4 atoms, 3,564 k-points) on 4 vCPUs (Intel Xeon).", "r²SCAN relaxation in a fixed cell, 4 runs (cell with vacuum): from 22 s (24 atoms, 72 k-points, 5 steps) to 52 s (48 atoms, 36 k-points, 6 steps) on 16 vCPUs (AMD EPYC), summing to 2.3 min.", "r²SCAN single point, 5 runs: from 19 s (8 atoms, 2,250 k-points) to 57 s (48 atoms, 90 k-points, cell with vacuum) on 16 vCPUs (AMD EPYC), summing to 2.7 min.", "r²SCAN single point, 2 runs (4 atoms): 40 s (4,050 k-points) and 42 s (4,212 k-points) on 4 vCPUs (AMD EPYC).", "Together these used 2.2 vCPU-hours.", "These runs were for 5 cuts of its faces together."]}}